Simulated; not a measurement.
{"formula": "Li4RhOsO6", "space_group": "C2", "property": "magnetic ground state among collinear orders", "method": {"name": "r²SCAN", "program": "dft", "known_error": "On insulators without a U in our tests, it told rightly whether a magnet has a net moment or is an antiferromagnet in 124 of 135, missed measured ordered moments by 0.4 μB on average, and gave an order to 9 of 22 that really have none. Its competing phases and elements may have used any of our builds. Put on one zero, their energies agreed within 0.13 meV per atom in nine of ten, but about one magnetic run in fifty ended in another state."}, "notes": ["The moments are spins alone, and a site's is that within a sphere whose radius is about 0.4 of its atom's shortest bond. That holds only a third to three quarters of a 4d or 5d ion's spin.", "A label such as O1 counts that element's sites, in the structure's order.", "The values with spin–orbit coupling rest on a further run, with no atom moved and the spins started along c. All the others leave it out.", "With spin–orbit coupling a gap in r²SCAN is usually too narrow, so it needn't be nearer the real one than the gap without.", "The magnetic orders were compared without spin–orbit coupling, which is strong on Os, and can change which is lowest."], "caution": "Some of these results are doubtful; see the notes after them.", "structure": {"cell": {"a": 5.108, "b": 8.832, "c": 5.101, "beta": 109.56}, "sites": [["Li", "2a", 0, 0, 0], ["Li", "2a", 0, 0.3203, 0], ["Li", "2a", 0, 0.6681, 0], ["Li", "2b", 0, 0.1622, 0.5], ["Rh", "2b", 0, 0.8292, 0.5], ["Os", "2b", 0, 0.496, 0.5], ["O", "4c", 0.2337, 0.6568, 0.7377], ["O", "4c", 0.2407, 0.4925, 0.2669], ["O", "4c", 0.2431, 0.3385, 0.7355]], "relaxed_in": "r²SCAN", "starting_structure": "a calculated one from the Open Quantum Materials Database"}, "values": {"magnetic_order": "antiferromagnetic", "kind_of_order_is_decided_in_this_method": true, "net_moment_μB_per_formula_unit": 0.0, "site_moments_μB": {"Rh": [0.12, -0.12], "Os": [1.37, -1.37], "O1": [0.11, -0.11], "O2": [0.12, -0.12], "O3": [0.12, -0.12]}, "with_spin_orbit": {"sizes_of_spin_moments_μB": {"Os": 1.33}}, "without_it_on_the_same_k_points": {"sizes_of_spin_moments_μB": {"Os": 1.37}}, "list_of_orders": [{"order": "the ground state's order (spins opposed in 1/4 of the Os–Os pairs at 5.10 Å and all at 5.89 Å)", "energy_meV_per_magnetic_atom": -3.0}, {"order": "spins opposed in 3/4 of the Os–Os pairs at 5.10 Å and all at 5.89 Å", "energy_meV_per_magnetic_atom": -2.2}, {"order": "spins opposed in half of the Os–Os pairs at 5.10 Å and all at 5.89 Å", "energy_meV_per_magnetic_atom": -0.5}, {"order": "parallel spins", "energy_meV_per_magnetic_atom": 0}]}, "ground_state": {"method": "r²SCAN", "program": "dft", "energy_above_hull_meV_per_atom": 0}, "notes_on_the_results": {"notes": ["By their coarse meshes of k-points, the list's energies can be several meV off.", "Spins are opposed in 1/4 of the Os–Os pairs at 5.10 Å and in all at 5.89 Å. The spins form alternating (001) layers, 4.8 Å apart.", "This is the lowest state found from seven collinear starts. The list's distances and energies, per Os, are from rougher runs with fewer k-points, on the structure relaxed from parallel spins. With the full k-points, and relaxed only where that promised a gain, this state lies 3.0 meV per Os below parallel spins. Relaxing this order promised next to no gain, so its structure is the one to which the parallel start relaxed. The list leaves out further states, from +0.4 up.", "Without a U, the gap in r²SCAN of a compound with moments on an open d shell can be several times too narrow."]}}